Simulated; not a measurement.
{"formula": "RhPt6Cu", "space_group": "P4/mmm", "property": "magnetic ground state among collinear orders", "method": {"name": "r²SCAN", "program": "dft", "known_error": "On metals with no moment on V to Ni or in an f shell in our tests, it told rightly whether a magnet has a net moment or is an antiferromagnet in 4 of 7, gave moments to 7 of 18 that have no magnetic order, and made weak magnets' moments several times too large. Its competing phases and elements may have used any of our builds. Put on one zero, their energies agreed within 0.13 meV per atom in nine of ten, but about one magnetic run in fifty ended in another state."}, "notes": ["The moments are spins alone, and a site's is that within a sphere whose radius is about 0.4 of its atom's shortest bond.", "A label such as Pt1 counts that element's sites, in the structure's order.", "The values with spin–orbit coupling rest on a further run, with no atom moved and the spins started along c. All the others leave it out.", "The magnetic orders were compared without spin–orbit coupling, which is strong on Rh, and can change which is lowest.", "r²SCAN can give a metal moments that are too large, or that the real one lacks, and can choose the wrong order."], "caution": "Some of these results are doubtful; see the notes after them.", "structure": {"cell": {"a": 3.895, "c": 7.756}, "sites": [["Rh", "1a", 0, 0, 0], ["Pt", "1c", 0.5, 0.5, 0], ["Pt", "1d", 0.5, 0.5, 0.5], ["Pt", "4i", 0, 0.5, 0.2537], ["Cu", "1b", 0, 0, 0.5]], "relaxed_in": "r²SCAN", "starting_structure": "a calculated one from the Alexandria database"}, "values": {"magnetic_order": "ferromagnetic", "kind_of_order_is_decided_in_this_method": true, "net_moment_μB_per_formula_unit": 2.44, "magnetisation_T": 0.24, "site_moments_μB": {"Rh": 1.05, "Pt1": 0.21, "Pt2": 0.19, "Pt3": 0.26}, "spin_polarisation_at_fermi_level_percent": -5, "with_spin_orbit": {"sizes_of_spin_moments_μB": {"Rh": 0.84, "Pt": 0.17}, "net_spin_moment_μB_per_formula_unit": 1.78}, "without_it_on_the_same_k_points": {"sizes_of_spin_moments_μB": {"Rh": 0.98, "Pt": 0.2}, "net_spin_moment_μB_per_formula_unit": 2.11}, "list_of_orders": [{"order": "parallel spins", "energy_meV_per_magnetic_atom": 0}, {"order": "spins opposed in none of the Rh–Rh pairs at 3.90 Å and half at 7.76 Å", "energy_meV_per_magnetic_atom": 15.8}, {"order": "spins opposed in none of the Rh–Rh pairs at 3.90 Å and all at 7.76 Å", "energy_meV_per_magnetic_atom": 25}, {"order": "spins opposed in half of the Rh–Rh pairs at 3.90 Å and all at 7.76 Å", "energy_meV_per_magnetic_atom": 75}, {"order": "spins opposed in all of the Rh–Rh pairs at 3.90 Å and all at 7.76 Å (0.8 μB on Rh)", "energy_meV_per_magnetic_atom": 75}]}, "ground_state": {"method": "r²SCAN", "program": "dft", "energy_above_hull_meV_per_atom": 4}, "notes_on_the_results": {"notes": ["By their coarse meshes of k-points, the list's energies can be several meV off.", "The polarisation is averaged over about 0.1 eV, and is negative since it favours the minority spin.", "This is the lowest state found from eight collinear starts. The list's distances and energies, per Rh, are from rougher runs with fewer k-points, on the structure relaxed from parallel spins. With the full k-points, and relaxed only where that promised a gain, the best other state of short period (spins opposed in none of the pairs at 3.90 Å and all at 7.76 Å) lies 26 meV per Rh higher. An order that turns over less often, as with two layers up and two down, or unevenly, as with one spin in four, lies closer to parallel spins, at +15.5 meV per Rh with the full k-points, but isn't counted as the best other state. The list leaves out further states, from +88 up."]}}